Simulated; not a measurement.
{"formula": "YbMgH4", "space_group": "Cmc2_1", "property": "band gap", "method": {"name": "HSE06, without phonons or spin–orbit coupling, but for the values that name the coupling", "program": "dft", "known_error": "In our tests on two compounds of divalent ytterbium, HSE06's gap without spin–orbit coupling was 0.3 and 0.85 eV narrower than the measured one."}, "notes": ["HSE06's band edges were sought on its k-mesh, at points where the ground state's bands lie at or near their edges, and where its own levels pointed to a narrower gap. So a place that symmetry doesn't fix is usually taken from those bands, and is only rough.", "The change that spin–orbit coupling makes to the gap is from HSE06 made self-consistent with it.", "HSE06 puts ytterbium's filled 4f levels too high, so a gap that starts from them is too narrow, and far too narrow with the coupling.", "Coordinates of k are in the reciprocal axes of the conventional cell.", "The remaining notes are on the crystal's structure and ground state.", "r²SCAN binds trivalent Yb too weakly, by about 0.6 eV for each Yb atom beyond its usual error, and divalent YbCl₂ by 0.4, in our tests against measurement.", "r²SCAN puts ytterbium's filled 4f states too high, so the real gap may be much wider than r²SCAN's."], "structure": {"cell": {"a": 3.661, "b": 13.079, "c": 5.325}, "sites": [["Yb", "4a", 0, 0.1638, 0], ["Mg", "4a", 0, 0.4176, 0.0596], ["H", "4a", 0, 0.0787, 0.6259], ["H", "4a", 0, 0.2944, 0.2677], ["H", "4a", 0, 0.3265, 0.7772], ["H", "4a", 0, 0.4482, 0.4356]], "relaxed_in": "r²SCAN", "starting_structure": "a calculated one from the Alexandria database"}, "values": {"band_gap_eV": 1.74, "gap_type": "indirect", "valence_top_at": "zone-boundary point k = (0, 1, 0)", "conduction_bottom_at": "near k = (0.29, 0, 0)", "least_direct_gap_eV": 2.06, "least_direct_gap_at": "near k = (0.29, 0, 0)", "band_gap_with_spin_orbit_eV": 1.33, "least_direct_gap_with_spin_orbit_eV": 1.47}, "ground_state": {"method": "r²SCAN", "program": "dft", "energy_above_hull_meV_per_atom": 38, "band_gap_eV": 0.3, "band_gap_with_spin_orbit_eV": 0.0, "magnetic_order": "none"}, "notes_on_the_results": {"notes": ["The remaining notes are on the crystal's structure and ground state.", "Spin–orbit coupling takes the ground state's density of states at the Fermi level from 0.00 to 0.29 per eV per atom."]}, "run_times": {"this_property": ["HSE06 single point with band energies (12 atoms, 144 k-points, bands at 6 k-points): 2.1 min on 16 vCPUs (Intel Xeon).", "HSE06+SOC single point with band energies (12 atoms, 144 k-points, bands at 2 k-points): 7.5 min on 16 vCPUs (Intel Xeon).", "Together these used 2.6 vCPU-hours."]}}